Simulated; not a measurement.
{"formula": "BaAu3In3", "space_group": "Pmmn", "property": "vacancy", "of": {"defect": "Au vacancy", "site": ["Au", "4e", 0.25, 0.025, 0.9107], "charge": 0}, "method": {"name": "r²SCAN supercell, relaxed in a fixed cell", "program": "dft", "known_error": "In 25 pure metals the vacancy's energy was 0.3 eV from the measured one on average and up to 1.1 eV off; no alloy or metallic compound was checked, and of magnetic compounds only two oxides, whose O vacancies were 0.3 and 0.9 eV too high."}, "notes": ["It is in a supercell of 56 atoms that repeats every 12.2 Å.", "Its cell was run without spin, so no moment was looked for.", "In the compound the chemical potential of Au is at most its element's, and wherever it is lower, the vacancy costs less by as much.", "An element's sites are numbered in the order in which the structure lists them.", "The values leave out spin–orbit coupling."], "values": {"formation_energy_with_its_atom_put_in_its_element_eV": 1.0, "the_same_with_no_atom_moved_eV": 1.06, "element_as": "fcc Au (space group Fm-3m)", "change_of_net_moment_muB": null}, "structure": {"origin_choice": 2, "cell": {"a": 4.652, "b": 7.889, "c": 9.254}, "sites": [["Ba", "2a", 0.25, 0.25, 0.2309], ["Au", "2b", 0.25, 0.75, 0.4473], ["Au", "4e", 0.25, 0.025, 0.9107], ["In", "2b", 0.25, 0.75, 0.1307], ["In", "4e", 0.25, 0.0551, 0.6131]], "relaxed_in": "r²SCAN", "starting_structure": "a calculated one, made by putting other elements into a structure from the Materials Project or the Crystallography Open Database and relaxing it with the learned potential PET-OMat"}, "ground_state": {"method": "r²SCAN", "program": "dft", "energy_above_hull_meV_per_atom": 0, "magnetic_order": "none"}, "notes_on_the_results": {"notes": ["Of the sites that DFT relaxed, the cheapest is Au2.", "Relaxing moves the nearest atoms: 4 In by up to 0.13 Å inwards; 2 Au by 0.03 Å inwards.", "A learned potential (PET-OMat) gave DFT its first guesses, and found no other low minimum by pushing the atoms around this vacancy. Also relaxed: Au1, 0.53 eV higher (its largest move is In's 0.12 Å). That comparison is only on the relaxation's coarser k-points."]}, "run_times": {"this_property": ["The learned potential PET-OMat, relaxations of a supercell with a vacancy (55 atoms, 2 defect positions): 40 s on 16 vCPUs (AMD EPYC).", "r²SCAN relaxation in a fixed cell, 3 runs (16 k-points, 4 steps): from 39 s to 1.8 min (both of those: 55 atoms) on 16 vCPUs, summing to 3.5 min.", "r²SCAN single point, 4 runs: from 17 s (14 atoms, 500 k-points) to 3.0 min (55 atoms, 5×5×5 k-mesh) on 16 vCPUs (AMD EPYC), summing to 4.2 min.", "r²SCAN single point (14 atoms, 64 k-points): 11 s on 4 vCPUs (AMD EPYC).", "Together these used 2.3 vCPU-hours.", "Its runs, timed or not, include those on the perfect crystal, but not any shared ones behind its element's energy."]}}